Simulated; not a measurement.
{"formula": "Ca2Sc4Bi3O2", "space_group": "I4/mmm", "property": "plasma frequency and Fermi velocity", "method": {"name": "r²SCAN", "program": "The DFT code and BoltzTraP2 26.3.1", "known_error": "In our tests on 28 metals, its plasma frequencies missed the measured ones by 13% in the median and were mostly too high, most of all in the magnets Fe and FeSn, at 1.7 and 2.6 times the measured."}, "notes": ["BoltzTraP2 interpolated the bands from 218 irreducible k-points. The sums over the Fermi surface are at 300 K, without spin–orbit coupling. The plasma frequency is Drude's, unscreened. All electrons are taken to have one mean free path λ, which isn't calculated. Correlations that make electrons heavier are left out.", "These are the figures of the magnetic order that is given, and can change much with that order."], "caution": "The crystal's structure or ground state is in some doubt; see the notes after the results.", "structure": {"cell": {"a": 4.429, "c": 24.913}, "sites": [["Ca", "4e", 0, 0, 0.308], ["Sc", "8g", 0, 0.5, 0.0827], ["Bi", "2a", 0, 0, 0], ["Bi", "4e", 0, 0, 0.1736], ["O", "4e", 0, 0, 0.4077]], "relaxed_in": "r²SCAN", "starting_structure": "a calculated one from the Alexandria database"}, "values": {"plasma_frequency_eV": 1.95, "rms_fermi_velocity_1e5_m_per_s": 3.21, "resistivity_times_mean_free_path_1e-16_ohm_m2": 45.0, "lowest_plasma_frequency_eV": 0.56, "highest_plasma_frequency_eV": 2.35, "resistivity_times_mean_free_path_along_best_axis_1e-16_ohm_m2": 30.9, "resistivity_times_mean_free_path_along_worst_axis_1e-16_ohm_m2": 516}, "ground_state": {"method": "r²SCAN", "program": "dft", "energy_above_hull_meV_per_atom": 59, "magnetic_order": "antiferromagnetic"}, "notes_on_the_results": {"notes": ["The plasma frequency is 2.35 eV in the ab plane and 0.56 along c, with a root mean square of 1.95. On their own k-mesh, these sums have 0.31 states per eV and atom at the Fermi level.", "The resistivity times λ is 30.9 × 10⁻¹⁶ Ω m² in the ab plane and 516 along c, with a harmonic mean of 45.0.", "The remaining notes are on the crystal's structure and ground state.", "Only some starts reach its moments, and DFT often gives such a metal moments that the real one lacks, so this one's may not be real."]}, "run_times": {"this_property": ["r²SCAN single point with band energies, 5 runs (11 atoms, 400 k-points, spin-polarised): from 26 s (bands at 40 k-points) to 92 s (bands at 320 k-points) on 16 vCPUs (AMD EPYC), summing to 4.9 min.", "BoltzTraP2, band interpolation and Boltzmann transport, 3 runs (11 atoms, 10 bands): from 3 s (40 irreducible k-points) to 3 s (218 irreducible k-points) on 4 vCPUs (AMD EPYC), summing to 9 s.", "Together these used 79 vCPU-minutes."]}}